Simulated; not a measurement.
{"formula": "CeHf3O8", "space_group": "P1", "property": "point defect", "of": {"defect": "Y on Ce's site"}, "method": {"name": "r²SCAN supercell at one k-point, searched from several starting structures in PBEsol, corrected for its size, and set against HSE06's band edges", "program": "VASP 6.6.1, with our DFT code for the band edges and the permittivity, and pydefect 0.10.1 for the correction", "known_error": "Twenty-four acceptors' levels were 0.26 eV from measured ones on average, and mostly too deep; formation energies were 0.5 eV off for Schottky and Frenkel pairs, nearly all in halides, and a like calculation of neutral oxygen vacancies was 0.8 eV off."}, "notes": ["Charges from +1 to −1 were calculated, in a supercell of 96 atoms whose images lie 10.6 Å apart. There, at one mean-value k-point, away from Γ, VASP relaxed eight defect structures with PBEsol, and then, with r²SCAN, the best at each charge that the defect held. A relaxation stops, often at its first step in the second functional, once it is predicted to gain under 4 meV more in the first or 8 meV in the second, and that gain is counted. One that runs out of steps may have up to 50 meV left. The size correction (after Kumagai and Oba) uses a static permittivity of 25 to 32 by axis.", "The band edges are HSE06's, by our DFT code, 3.7 eV apart. Aligned by the mean electrostatic potential, HSE06's valence-band top lies 0.66 eV below r²SCAN's, and its conduction-band bottom 0.85 eV above r²SCAN's, whose gap is 2.15 eV with the supercell's settings. These values leave out spin–orbit coupling, which narrows the ground state's gap by 0.12 eV. Unless it is said below, a deep level stays put while those edges move, so its depth changes by that edge's shift.", "This Y has no valence electron left to give once the defect's charge is −1, so at +1 the further holes are on the host's atoms, some of which may have formed a new bond. Only the nearest neighbours are listed, so longer bonds may be left out.", "The remaining notes are on the crystal's structure and ground state.", "The gap in r²SCAN is typically 20 to 30% too narrow, by our tests.", "With spin–orbit coupling a gap in r²SCAN is usually too narrow, so it needn't be nearer the real one than the gap without."], "caution": "Some of these results are doubtful; see the notes after them.", "values": {"stable_charges": null, "transition_levels": null, "formation_energy_with_fermi_level_at_valence_band_top_eV": null, "formation_energy_with_fermi_level_in_mid_gap_eV": null}, "structure": {"cell": {"a": 5.154, "b": 5.175, "c": 5.311, "alpha": 91.42, "beta": 90.39, "gamma": 91.58}, "sites": [["Ce", "1a", 0, 0, 0], ["Hf", "1a", 0.0246, 0.5139, 0.4563], ["Hf", "1a", 0.4815, 0.5132, 0.9538], ["Hf", "1a", 0.4838, 0.0194, 0.513], ["O", "1a", 0.2192, 0.2694, 0.705], ["O", "1a", 0.244, 0.7559, 0.74], ["O", "1a", 0.2951, 0.7592, 0.2535], ["O", "1a", 0.2996, 0.2706, 0.2233], ["O", "1a", 0.6626, 0.1782, 0.8456], ["O", "1a", 0.7218, 0.6904, 0.6495], ["O", "1a", 0.8116, 0.6293, 0.1434], ["O", "1a", 0.8166, 0.1615, 0.365]], "relaxed_in": "r²SCAN", "starting_structure": "an ordered model of a disordered alloy, made by putting other elements into a structure from the Materials Project or the Crystallography Open Database and relaxing it with the learned potential PET-OMat"}, "ground_state": {"method": "r²SCAN", "program": "our DFT code", "energy_above_hull_meV_per_atom": 56, "magnetic_order": "none"}, "notes_on_the_results": {"notes": ["The defect's levels aren't settled, since at a charge of −1 a run didn't finish or didn't settle.", "The study goes on without counting those runs of the defect, so none of the numbers below is settled. As the Fermi level rises through the gap, the defect's charge goes from +1 to 0, then −1. (+1/0) isn't settled: it comes out 0.69 eV above the valence-band top and 2.97 eV below the conduction-band bottom, but would move towards the trapped hole's level by as much as that one is too deep. The crossing (+1/−1) doesn't depend on that, and lies 0.78 eV above the valence-band top. (0/−1) lies 0.87 eV above the valence-band top and 2.79 eV below the conduction-band bottom: its hole traps itself on a single O (one with 3 Hf and 1 Y neighbours). That comes from the closed shell's own orbital, counted from the band edge, which avoids the self-interaction that spreads such a carrier. This level moves with that edge, so HSE06's shift is no part of its depth.", "At a charge of −1, it has 7 O at 2.19 to 2.41 Å, where Ce had 7 O at 2.16 to 2.42 Å. At a charge of +1, it has 7 O at 2.23 to 2.38 Å, where Ce had 7 O at 2.16 to 2.42 Å, and lies 0.3 Å off the site, and one O atom has moved 1.3 Å off its site. At a charge of 0 the defect has the trapped hole. 66% of its orbital is on one O, with 15% in all on two more O nearby. The first O's 3 bonds to Hf, of 2.07 to 2.23 Å, lengthen by between 0.09 and 0.16 Å, and its bond to Y, of 2.91 Å, lengthens by 0.11 Å.", "Formation energy, not settled: 0.12 eV with the Fermi level in mid-gap (0.39 eV at the valence-band top and −1.71 eV at the conduction-band bottom), under the conditions of growth that favour the defect most, with chemical potentials, counted from the elements at 0 K, of −8.28 eV for Y and −8.95 eV for Ce, in equilibrium with O₂ gas at 1000 K and 1 bar, solid HfO₂ from the Materials Project and solid Y₂Hf₄O₁₁ from our own calculations. Where the energy is below zero, the defect would form until it had moved the Fermi level. These energies put the crystal 56 meV per atom above its competing phases of other formulas, so it is taken as level with them, which narrows the chemical potentials' range or fixes them.", "At a charge of 0 the defect can capture an electron from the conduction-band bottom, which frees 2.79 eV. Its luminescence isn't settled, since its levels aren't, so these numbers are only for information. The atoms then move, by 3.2 amu^½ Å in mass-weighted distance, and give 0.94 eV to phonons, so the emission peaks at 1.84 eV. Of that relaxation, 0.28 eV is the correction for the cell's size, mostly for the ions' polarisation beyond it. The motion and its forces are only those within the cell. By the forces that set off that motion, the phonons' mean energy is 45 meV, and so the Huang–Rhys factor is 21. That makes the band 0.49 eV wide at half its height in the cold, and 0.58 eV at 300 K. The two states' parabolas cross 0.90 eV up, which is the classical barrier to capture without light. Any error in HSE06's gap passes into these energies.", "At a charge of −1 at least one starting structure didn't settle, or rearranged the whole cell, and is left out. Much of the conduction-band bottom lies on Ce, whose 4f levels r²SCAN misplaces, so the defect's levels are less sure than usual."]}, "run_times": {"this_property": ["Our DFT code, r²SCAN single point (12 atoms, 72 k-points): 21 s on 4 vCPUs (AMD EPYC).", "Our DFT code, HSE06 single point with band energies (12 atoms, 72 k-points, bands at 3 k-points): 1.7 min on 16 vCPUs (AMD EPYC).", "Our DFT code, r²SCAN single point with band energies (12 atoms, 128 k-points, bands at 4 k-points): 43 s on 4 vCPUs (AMD EPYC).", "Our DFT code, r²SCAN DFPT Γ-point phonons, permittivity and Born charges with their ground state (12 atoms, 108 k-points, 144-point k-mesh for the field's response in a reduced basis): 17 min on 16 vCPUs (AMD EPYC).", "pydefect, finite-size charge corrections, 16 runs: 2 to 4 s each on 4 vCPUs, summing to 44 s.", "Its runs, timed or not, include those on the perfect crystal, and any on an element, but not those behind its hull of competing phases."]}}